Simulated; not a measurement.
{"formula": "CsSc5S8", "space_group": "C2/m", "property": "relaxed structure and formation energy", "method": {"name": "r²SCAN", "program": "dft", "known_error": "On compounds other than oxides and halides in our tests, it missed measured formation enthalpies by 0.06 eV per atom and volumes by 1.6% on average. Its competing phases and elements may have used any of our builds. Put on one zero, their energies agreed within 0.13 meV per atom in nine of ten, but about one magnetic run in fifty ended in another state."}, "notes": ["A learned potential took the relaxation's first steps, and DFT finished it. No distortion of lower symmetry was looked for, except any that an order of spins or orbitals brings, so the crystal may be unstable against one.", "The hull is built from a list of measured and predicted phases of these elements, in the same method. Most of those were relaxed by a learned potential and then loosely by DFT, which in a few left the potential's cell as it was.", "In our tests the cohesive energies of 22 transition metals missed by 0.4 eV per atom on average, and a compound carries its elements' errors in proportion.", "A label such as Sc1 counts that element's sites, in the structure's order.", "The formation energy is relative to bcc Cs, hcp Sc (ferromagnetic in r²SCAN, unlike the real metal; the moments lower that metal by about 40 meV per Sc atom) and orthorhombic S₈.", "Our list of phases has no other structure of this formula, so none was compared.", "The gap in r²SCAN is typically 20 to 30% too narrow, by our tests."], "structure": {"cell": {"a": 19.163, "b": 3.744, "c": 9.324, "beta": 104.41}, "sites": [["Cs", "2a", 0, 0, 0], ["Sc", "2d", 0, 0.5, 0.5], ["Sc", "4i", 0.1574, 0, 0.4653], ["Sc", "4i", 0.2047, 0, 0.8416], ["S", "4i", 0.0778, 0, 0.6504], ["S", "4i", 0.2658, 0, 0.3469], ["S", "4i", 0.3301, 0, 0.0108], ["S", "4i", 0.4146, 0, 0.6753]], "relaxed_in": "r²SCAN", "before_relaxation": {"source": "a calculated one from the Alexandria database", "space_group": "C2/m", "cell": {"a": 19.203, "b": 3.752, "c": 9.386, "beta": 104.63}, "sites": [["Cs", "2a", 0, 0, 0], ["Sc", "2d", 0, 0.5, 0.5], ["Sc", "4i", 0.1574, 0, 0.4667], ["Sc", "4i", 0.2052, 0, 0.8413], ["S", "4i", 0.0779, 0, 0.6505], ["S", "4i", 0.2653, 0, 0.3464], ["S", "4i", 0.3303, 0, 0.0126], ["S", "4i", 0.4147, 0, 0.6745]]}}, "values": {"formation_energy_eV_per_atom": -2.174, "energy_above_hull_meV_per_atom": 2, "cohesive_energy_eV_per_atom": 5.35, "band_gap_eV": 1.87, "gap_is_direct": false, "least_direct_gap_eV": 2.06, "density_g_per_cm3": 3.15, "volume_Å3_per_atom": 23.14, "magnetic_order": "none", "dimensions_of_bonding": 3, "is_polar": false, "nearest_neighbours_Å": {"Sc–S": 2.49, "Cs–S": 3.59}, "neighbours": {"Cs": "10 S (4 at 3.59, 4 at 3.78 and 2 at 3.91 Å) and 2 Cs at 3.74 Å", "Sc1, Sc2 and Sc3": "6 S at 2.49 to 2.73 Å [ScS₆ octahedron, angles 82 to 100°]", "S1": "4 Sc (1 at 2.57, 2 at 2.58 and 1 at 2.63 Å) and 1 Cs at 3.91 Å", "S2": "5 Sc (1 at 2.58, 2 at 2.72 and 2 at 2.73 Å)", "S3 and S4": "3 Sc at 2.49 to 2.59 Å and 2 Cs at 3.59 to 3.78 Å"}, "shortest_distances_of_other_pairs_Å": {"Sc–Sc": 3.4}, "lowest_mixture_of_other_formulas": [{"formula": "CsSc7S11", "space_group": "Cmce", "share_of_atoms": 0.679, "formation_energy_eV_per_atom": -2.186, "structure_is_by_analogy": true}, {"formula": "CsSc3S5", "space_group": "Pnma", "share_of_atoms": 0.321, "formation_energy_eV_per_atom": -2.153, "structure_is_from": "OQMD"}], "energy_above_that_mixture_meV_per_atom": 2}, "notes_on_the_results": {"notes": ["Through its 6 S, Sc1 shares edges with 6 Sc, and corners with 4 Sc (Sc–S–Sc 133°). Through its 6 S, Sc2 shares a face with 1 Sc, edges with 6 Sc, and corners with 4 Sc (Sc–S–Sc 126 to 136°). Through its 6 S, Sc3 shares a face with 1 Sc, edges with 4 Sc, and corners with 6 Sc (Sc–S–Sc 126 to 136°). That count leaves out Cs.", "The relaxed crystal is itself among the listed phases, one from Alexandria.", "No moments survive from a start with parallel spins.", "The band gap is indirect, from the zone-boundary point k = (0, 0, 0.5) to the zone-boundary point k = (0.5, 0.5, −0.5). The least direct gap lies at a point near k = (0.1, 0, 0.33). Here k is in the reciprocal axes of the conventional cell."]}, "run_times": {"relaxation_and_ground_state": ["The learned potential PET-MAD, first guess at the structure, which DFT may not use (14 atoms): 17 s on 4 vCPUs (Intel Xeon).", "r²SCAN single point (14 atoms, 36 k-points, spin-polarised): 19 s on 4 vCPUs (Intel Xeon).", "r²SCAN single point (14 atoms, 144 k-points): 11 s on 16 vCPUs (Intel Xeon).", "r²SCAN relaxation (14 atoms, 36 k-points, 5 steps): 7 s on 16 vCPUs (AMD EPYC).", "r²SCAN single point with band energies (14 atoms, 36 k-points, bands at 61 k-points): 8 s on 16 vCPUs (AMD EPYC).", "r²SCAN single point with band energies, 2 runs (14 atoms, 36 k-points): 10 s (bands at 29 k-points) and 12 s (bands at 11 k-points) on 4 vCPUs.", "Together these used 11 vCPU-minutes."]}}